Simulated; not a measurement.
{"formula": "IrSiSe", "space_group": "P2_1/c", "property": "spin–orbit splittings at the band edges", "method": {"name": "r²SCAN with spin–orbit coupling", "program": "dft", "known_error": "In our tests on 11 semiconductors with no atom heavier than tellurium, r²SCAN's split-off energies were typically 5% under the measured ones (in Carrier and Wei, arXiv:cond-mat/0403409), while its gaps are usually too narrow, and its spin splittings have had only one test against measurement (Sakano et al., arXiv:1205.3005)."}, "notes": ["The bands, and so the gap, were made self-consistent with spin–orbit coupling, with no atom moved.", "The crystal has an inversion, which with time reversal keeps every level twofold, so no band's spins are split.", "Coordinates of k are in the reciprocal axes of the conventional cell.", "The remaining notes are on the crystal's structure and ground state.", "The gap in r²SCAN is typically 20 to 30% too narrow, by our tests."], "values": {"r²SCAN_gap_without_the_coupling_eV": 1.18, "r²SCAN_gap_with_the_coupling_eV": 1.16, "valence_top_at": "zone-boundary point k = (0, 0.5, 0.5)", "conduction_bottom_at": "near k = (0.12, 0.39, −0.4)", "valence_spin_splitting_meV": 0, "valence_spin_splitting_coefficient_α_eV_Å": 0, "conduction_spin_splitting_meV": 0, "conduction_spin_splitting_coefficient_α_eV_Å": 0}, "structure": {"cell": {"a": 6.073, "b": 6.058, "c": 6.115, "beta": 112.23}, "sites": [["Ir", "4e", 0.2195, 0.0107, 0.2064], ["Si", "4e", 0.1518, 0.1384, 0.8237], ["Se", "4e", 0.3402, 0.6157, 0.1388]], "relaxed_in": "r²SCAN", "starting_structure": "a guess, made by putting other elements into another crystal's structure, and relaxing or resizing it with learned potentials"}, "ground_state": {"method": "r²SCAN", "program": "dft", "energy_above_hull_meV_per_atom": 0, "magnetic_order": "none"}, "notes_on_the_results": {"notes": ["Without the coupling, neither edge is a threefold level that lies clear of the other bands, so no split-off energy is given."]}, "run_times": {"this_property": ["r²SCAN+SOC single point with band energies (12 atoms, 48 k-points, with a search for the band edges over many further k-points): 14 s on 16 vCPUs (AMD EPYC)."]}}